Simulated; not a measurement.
{"formula": "CdAl4O7", "space_group": "C2/c", "property": "Seebeck coefficient against doping and temperature", "of": {"carriers": "electrons"}, "method": {"name": "Boltzmann equation at a constant relaxation time, on HSE06's bands with spin–orbit coupling, as our own script fitted them to its levels and r²SCAN's", "program": "The DFT code and BoltzTraP2 26.3.1", "known_error": "In our only tests with gaps over 1 eV in r²SCAN, on three oxides and TiCoSb, whose gaps reach 2.2 eV, it fell short of all 14 measured coefficients, typically by a third."}, "notes": ["BoltzTraP2 interpolated the bands from 154 k-points that symmetry leaves distinct, and misses further points near the edges by about 1 meV.", "Each mass is that of one parabolic band with as many electrons and the same conductivity or Seebeck coefficient.", "The values without an axis are for grains of all orientations side by side. In so low a symmetry the axes are the conductivity's principal ones, which are found anew at each doping and temperature.", "While one sign of carrier conducts, the coefficient depends on how the relaxation time changes with energy, and not on its length. The second set of values has scattering in proportion to the density of states, which in doped crystals missed measurements by more, nearly always falling short, and sometimes had the wrong sign.", "The highest power factor is sought among the dopings of 10¹⁷ to 10²¹ per cm³ that give the coefficient the carriers' own sign, and leave the Fermi level within 0.5 eV of the gap.", "Doping only moves the Fermi level in the static crystal's bands, which is crude at 10²¹ per cm³. Phonon drag and polarons are left out, and whether the crystal can be so doped or so heated isn't calculated.", "The remaining notes are on the crystal's structure and ground state.", "The gap in r²SCAN is typically 20 to 30% too narrow, by our tests."], "caution": "Some of these results are doubtful; see the notes after them.", "structure": {"cell": {"a": 12.629, "b": 8.854, "c": 5.417, "beta": 105.39}, "sites": [["Cd", "4e", 0, 0.2101, 0.25], ["Al", "8f", 0.1226, 0.4383, 0.7388], ["Al", "8f", 0.1578, 0.0835, 0.8159], ["O", "4e", 0, 0.4712, 0.25], ["O", "8f", 0.1144, 0.0652, 0.0963], ["O", "8f", 0.1162, 0.2504, 0.648], ["O", "8f", 0.1962, 0.4461, 0.0715]], "relaxed_in": "r²SCAN", "starting_structure": "a calculated one from the Materials Project"}, "values": {"net_doping_per_cm3": [1e+18, 1e+19, 1e+20, 1e+21], "seebeck_coefficient_microvolt_per_K": {"300 K": [-381, -192, -59, null], "600 K": [-472, -277, -109, null], "900 K": [-525, -329, -148, null]}, "seebeck_coefficient_with_scattering_by_density_of_states_microvolt_per_K": {"300 K": [-332, -151, -37, null], "600 K": [-423, -230, -75, null], "900 K": [-475, -280, -107, null]}, "seebeck_coefficient_by_axis_microvolt_per_K": {"best conducting": {"300 K": [-381, -192, -58, null], "600 K": [-471, -277, -109, null], "900 K": [-525, -328, -148, null]}, "second": {"300 K": [-381, -192, -59, null], "600 K": [-472, -278, -110, null], "900 K": [-526, -330, -150, null]}, "third": {"300 K": [-380, -192, -58, null], "600 K": [-471, -276, -108, null], "900 K": [-524, -328, -148, null]}}, "conductivity_over_relaxation_time_1e18_per_ohm_m_s": {"300 K": [0.066, 0.66, 6.3, null], "600 K": [0.065, 0.64, 6.2, null], "900 K": [0.063, 0.63, 6.1, null]}, "conductivity_over_relaxation_time_by_axis_1e18_per_ohm_m_s": {"best conducting": {"300 K": [0.07, 0.69, 6.6, null], "600 K": [0.068, 0.68, 6.5, null], "900 K": [0.066, 0.66, 6.4, null]}, "second": {"300 K": [0.066, 0.65, 6.2, null], "600 K": [0.064, 0.64, 6.2, null], "900 K": [0.063, 0.63, 6.1, null]}, "third": {"300 K": [0.064, 0.63, 6.0, null], "600 K": [0.062, 0.62, 5.9, null], "900 K": [0.06, 0.6, 5.8, null]}}, "fermi_level_above_the_conduction_band_bottom_eV": {"300 K": [-0.05, 0.02, 0.18, null], "600 K": [-0.15, -0.03, 0.17, null], "900 K": [-0.28, -0.09, 0.15, null]}, "conductivity_mass_in_electron_masses": {"300 K": [0.42, 0.43, 0.45, null], "600 K": [0.44, 0.44, 0.45, null], "900 K": [0.45, 0.45, 0.46, null]}, "seebeck_mass_in_electron_masses": {"300 K": [0.42, 0.42, 0.43, null], "600 K": [0.42, 0.42, 0.43, null], "900 K": [0.43, 0.43, 0.43, null]}, "highest_power_factor_over_relaxation_time_1e10_W_per_m_K2_s": {"300 K": 2.7, "600 K": 7.5, "900 K": 13}, "doping_at_that_power_factor_per_cm3": {"300 K": 2e+19, "600 K": 7e+19, "900 K": 1e+20}, "seebeck_coefficient_at_that_power_factor_microvolt_per_K": {"300 K": -130, "600 K": -132, "900 K": -136}, "gap_of_these_bands_eV": 4.92}, "ground_state": {"method": "r²SCAN", "program": "dft", "energy_above_hull_meV_per_atom": 20, "magnetic_order": "none"}, "notes_on_the_results": {"notes": ["The bands are r²SCAN's, corrected by a fit to HSE06's own levels at 36 k-points. Near the edges the fit misses a point that is left out of it by about 2 meV, on average.", "The bands have a gap of 4.92 eV, against a gap of 3.80 eV in r²SCAN with spin–orbit coupling.", "Within 0.3 eV of their bottom, the conduction bands have minima at Γ (one valley).", "A null Seebeck coefficient at one doping is where the Fermi level would lie over 0.5 eV beyond the gap, which wasn't calculated."]}, "run_times": {"this_property": ["r²SCAN+SOC single point with band energies, 5 runs (24 atoms, 36 k-points): from 14 s (bands at 6 k-points) to 38 s (bands at 65 k-points) on 16 vCPUs, summing to 2.2 min.", "Gaussian-process model of a hybrid's correction to the bands, 3 runs: 1 to 2 s each on 4 vCPUs (Intel Xeon), summing to 4 s.", "HSE06+SOC single point with band energies, 2 runs (24 atoms, 12 k-points, light settings): 1.9 min (bands at 12 k-points) and 2.4 min (bands at 18 k-points) on 16 vCPUs.", "BoltzTraP2, band interpolation and Boltzmann transport (24 atoms, 12 bands, 154 irreducible k-points): 6 s on 4 vCPUs (Intel Xeon).", "BoltzTraP2, band interpolation and search for valleys (24 atoms, 12 bands, 154 irreducible k-points): 2 s on 4 vCPUs (Intel Xeon).", "Together these used 1.7 vCPU-hours."]}}